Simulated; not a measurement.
{"formula": "K3Bi3TiS8", "space_group": "R-3m", "property": "spin–orbit splittings at the band edges", "method": {"name": "r²SCAN with spin–orbit coupling", "program": "dft", "known_error": "In our tests on 11 semiconductors with no atom heavier than tellurium, r²SCAN's split-off energies were typically 5% under the measured ones (in Carrier and Wei, arXiv:cond-mat/0403409), while its gaps are usually too narrow, and its spin splittings have had only one test against measurement (Sakano et al., arXiv:1205.3005)."}, "notes": ["The bands, and so the gap, were made self-consistent with spin–orbit coupling, with no atom moved.", "The crystal has an inversion, which with time reversal keeps every level twofold, so no band's spins are split.", "Coordinates of k are in the reciprocal axes of the conventional cell.", "The remaining notes are on the crystal's structure and ground state.", "With spin–orbit coupling a gap in r²SCAN+rVV10 is usually too narrow, so it needn't be nearer the real one than the gap without."], "caution": "The crystal's structure or ground state is in some doubt; see the notes after the results.", "structure": {"cell": {"a": 7.935, "c": 22.338}, "sites": [["K", "9d", 0.5, 0, 0.5], ["Bi", "9e", 0.5, 0, 0], ["Ti", "3a", 0, 0, 0], ["S", "6c", 0, 0, 0.261], ["S", "18h", 0.1488, 0.8512, 0.0637]], "relaxed_in": "r²SCAN+rVV10", "starting_structure": "a calculated one from the Alexandria database"}, "values": {"r²SCAN_gap_without_the_coupling_eV": 1.41, "r²SCAN_gap_with_the_coupling_eV": 1.31, "valence_top_at": "near k = (0.33, 0.17, 0.54)", "conduction_bottom_at": "zone-boundary point k = (0.5, 0, 0.5)", "valence_spin_splitting_meV": 0, "valence_spin_splitting_coefficient_α_eV_Å": 0, "conduction_spin_splitting_meV": 0, "conduction_spin_splitting_coefficient_α_eV_Å": 0}, "ground_state": {"method": "r²SCAN+rVV10", "program": "dft", "energy_above_hull_meV_per_atom": 24, "magnetic_order": "none"}, "notes_on_the_results": {"notes": ["Without the coupling, neither edge is a threefold level that lies clear of the other bands, so no split-off energy is given.", "The remaining notes are on the crystal's structure and ground state.", "Spin–orbit coupling narrows the gap in r²SCAN+rVV10 little, if at all. In our tests on such compounds of Pb, Bi or Po, that gap was typically 20 to 30% narrower than HSE06's, which may itself be too wide."]}, "run_times": {"this_property": ["r²SCAN single point, 2 runs (15 atoms): 12 s (25 k-points) and 20 s (100 k-points) on 4 vCPUs (Intel Xeon).", "r²SCAN single point with band energies (15 atoms, 25 k-points, bands at 40 k-points): 8 s on 16 vCPUs (Intel Xeon).", "r²SCAN single point with band energies, 3 runs (15 atoms, 25 k-points): from 18 s (bands at 21 k-points) to 26 s (bands at 20 k-points) on 4 vCPUs (Intel Xeon), summing to 63 s.", "r²SCAN+SOC single point with band energies (15 atoms, 25 k-points, with a search for the band edges over many further k-points): 18 s on 16 vCPUs (Intel Xeon).", "Together these used 13 vCPU-minutes."]}}